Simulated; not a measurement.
{"formula": "Sr2CaWO6", "space_group": "P2_1/c", "property": "point defect", "of": {"defect": "N on O's site", "site": ["O", "4e", 0.2691, 0.7325, 0.4524]}, "method": {"name": "DD-RSH-CAM supercell at one k-point, with the atoms held where r²SCAN left them after a search in PBEsol, and corrected for its size", "program": "VASP 6.6.1, with our DFT code for the band gap and the permittivities, and pydefect 0.10.1 for the correction", "known_error": "Four deep acceptors' levels were 0.4 to 1.2 eV deeper than measured."}, "notes": ["The remaining notes are on the crystal's structure and ground state.", "In a wide-gap oxide of Ti, V, Nb, Ta, Mo or W, the gap in r²SCAN is typically 0 to 15% below the measured edge of absorption, by our tests."], "caution": "Some of these results are doubtful; see the notes after them.", "structure": {"cell": {"a": 5.759, "b": 5.876, "c": 10.026, "beta": 125.22}, "sites": [["Sr", "4e", 0.2391, 0.0426, 0.7485], ["Ca", "2a", 0, 0, 0], ["W", "2d", 0.5, 0, 0.5], ["O", "4e", 0.1918, 0.1874, 0.4602], ["O", "4e", 0.2691, 0.7325, 0.4524], ["O", "4e", 0.3557, 0.0271, 0.2733]], "relaxed_in": "r²SCAN", "starting_structure": "a measured one from the Crystallography Open Database"}, "values": {"host_band_gap_eV": 6.0, "stable_charges": [3, 2, -1], "further_charges_may_be_stable": true, "transition_levels": [{"charges": "+3/+2", "above_valence_band_eV": 1.8, "below_conduction_band_eV": 4.2}, {"charges": "+2/-1", "above_valence_band_eV": 3.08, "below_conduction_band_eV": 2.92}]}, "ground_state": {"method": "r²SCAN", "program": "our DFT code", "energy_above_hull_meV_per_atom": 0, "magnetic_order": "none"}, "notes_on_the_results": {"notes": ["Charges from +3 to −1 were calculated, in a supercell of 80 atoms whose images lie 11.5 Å apart. There, at one mean-value k-point, away from Γ, VASP relaxed 17 defect structures with PBEsol, and then, with r²SCAN, the best at each charge that the defect held. A relaxation stops, often at its first step in the second functional, once it is predicted to gain under 4 meV more in the first or 8 meV in the second, and that gain is counted. One that runs out of steps may have up to 50 meV left. The size correction (after Kumagai and Oba) uses a static permittivity of 19 to 21 by axis. Of three sites it is on the one that is lowest at a charge of −1, by 0.01 and 0.05 eV in PBEsol. Its other charges were started only there, and on another site its levels may differ.", "VASP then ran DD-RSH-CAM on five of the defect's structures and on the perfect cell, with the atoms held. Those are the states that were stable in r²SCAN or might become so, and the hybrid hasn't tested any other charge. The valence-band top is the perfect cell's highest level, moved by r²SCAN's step from its k-point to the true top, and the gap of 6.0 eV is DD-RSH-CAM's by our DFT code. These values leave out spin–orbit coupling, which narrows the ground state's gap by 0.04 eV. DD-RSH-CAM's share of exact exchange falls from 100% at short range to 25% at long range, which is the inverse of the crystal's electronic permittivity, and is half way between at 0.3 Å. Where a band edge is made of d levels whose shell isn't full, DD-RSH-CAM's gap can be far too wide: by 1 to 3 eV in the monoxides from MnO to NiO (Liu et al., 2020, J. Phys.: Condens. Matter 32, 015502). In our tests it is 0.7 eV too wide in TiO₂, whose shell is empty, and in LiCoO₂, whose cobalt has no moment, it is 6.5 eV where HSE06 gives 4.2.", "As the Fermi level rises through the gap, the defect's charge goes from +3 to +2, then −1. (+3/+2) lies 1.80 eV above the valence-band top and 4.20 eV below the conduction-band bottom. (+2/−1) lies 3.08 eV above the valence-band top and 2.92 eV below the conduction-band bottom. It takes more than one electron at once (negative U), and there the charge +1 lies 0.06 eV higher and 0 lies 0.10 eV higher.", "Counting from the valence-band top, the study from r²SCAN's energies, in HSE06's gap of 4.6 eV, has (+3/+2) at 0.78 eV; (+2/0) at 1.96 eV; (0/−1) at 1.96 eV. That puts (+3/+2) 3.85 eV, (+2/0) 2.67 eV and (0/−1) 2.66 eV below HSE06's conduction-band bottom.", "At a charge of −1, it has 1 W at 1.81 Å, 1 Ca at 2.34 Å and 1 Sr at 2.57 Å, where O had 1 W at 1.93 Å, 1 Ca at 2.31 Å and 1 Sr at 2.53 Å. At a charge of +2, with one unpaired electron and 62% of the atoms' spin on one N, it has 1 O at 1.37 Å and 1 W at 2.05 Å, where O had 1 W at 1.93 Å, 1 Ca at 2.31 Å and 1 Sr at 2.53 Å (of which 1 Sr is now 3.46 Å away and 1 Ca is now 2.54 Å away), and lies 0.9 Å off the site. At a charge of +3, it has 2 O at 1.41 to 1.53 Å and 1 W at 2.00 Å, where O had 1 W at 1.93 Å, 1 Ca at 2.31 Å and 1 Sr at 2.53 Å (of which 1 Sr is now 3.31 Å away and 1 Ca is now 2.68 Å away), and lies 1.0 Å off the site, and one O atom has moved 0.9 Å towards the defect's site.", "At a charge of −1, DD-RSH-CAM leaves a force of 1.4 eV/Å, net of any in the perfect cell, on an atom, so that state might gain up to some tenths of an eV by relaxing.", "No charge more positive than +3 was calculated, though it may reach one, so a level may be missing. Only the nearest neighbours are listed, so longer bonds may be left out.", "In the study in r²SCAN, the last hole at a charge of +3 is bound hardly more deeply, if at all, than one that traps itself in the perfect crystal, which gains 0.88 eV with its self-interaction avoided. So it may belong or pass to the host, and that charge may not be stable."]}, "run_times": {"this_property": ["Our DFT code, r²SCAN DFPT permittivity and Born charges with their ground state (20 atoms, 36 k-points, further k-points of its own for the field's response): 23 s on 16 vCPUs (AMD EPYC).", "Our DFT code, RPA@r²SCAN dielectric matrix at one q-point with its ground state (20 atoms, 2 k-points, 1,156 empty bands, 150 eV screening cutoff): 34 s on 16 vCPUs (AMD EPYC).", "Our DFT code, DD-RSH-CAM single point (20 atoms, 24 k-points): 67 s on 16 vCPUs (AMD EPYC).", "Our DFT code, DD-RSH-CAM's screened stand-in single point with band energies (20 atoms, 24 k-points, bands at 5 k-points): 2.3 min on 16 vCPUs (AMD EPYC).", "Our DFT code, r²SCAN single point (20 atoms, 36 k-points): 10 s on 4 vCPUs (Intel Xeon).", "Our DFT code, HSE06 single point with band energies (20 atoms, 24 k-points, bands at 5 k-points): 2.0 min on 16 vCPUs (AMD EPYC).", "Our DFT code, r²SCAN single point with band energies (20 atoms, 64 k-points, bands at 4 k-points): 17 s on 4 vCPUs (AMD EPYC).", "Our DFT code, r²SCAN DFPT Γ-point phonons, permittivity and Born charges with their ground state (20 atoms, 36 k-points, further k-points of its own for the field's response): 57 s on 16 vCPUs (AMD EPYC).", "pydefect, finite-size charge corrections, 22 runs: 2 to 3 s each on 4 vCPUs (AMD EPYC), summing to 59 s.", "Its runs, timed or not, include those on the perfect crystal, and the semilocal search for the defect's structures."]}}